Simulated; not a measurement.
{"formula": "La2Rh2GeSi", "space_group": "P4mm", "property": "optical response and colour of a metal", "method": {"name": "r²SCAN", "program": "dft", "known_error": "In our tests on 21 metals, its reflectance near 633 nm missed the measured one by 4 percentage points in the median, but by 19 to 28 in copper, TiN and AuAl₂, and in an earlier test by 38 in VN."}, "notes": ["The spectrum is that of independent particles, without local fields or spin–orbit coupling. The free electrons' damping isn't calculated, but taken as 0.1 eV. The transitions between bands are smeared by 0.1 eV, and their lifetimes, which would smooth peaks and dips, are left out.", "A reflectance is a flat surface's at normal incidence, and the colour is that of its mirror reflection in daylight. They and ε are means over polarisations. The film is free-standing and has that mean ε, and the sunlight is AM1.5G. The sphere is far smaller than the wavelength, and a value for a range is a mean over photon energy. The dip is the lowest clear local minimum from 390 to 750 nm, and its place is only rough.", "r²SCAN misplaces the f levels of La, so the transitions from or to them are unreliable.", "The lowest plasmon is taken as the first energy at which ε₁ rises through zero with an ε₂ under 2, or under 5 if that zero is sharp. The strongest peak of energy loss can lie far higher. Over 8 eV ε₁ often grazes zero, so the plasmon can be many eV wide, and another zero could have counted. Its energy hasn't been tested against measurement."], "structure": {"cell": {"a": 4.167, "c": 7.507}, "sites": [["La", "1a", 0, 0, 0], ["La", "1b", 0.5, 0.5, 0.3701], ["Rh", "2c", 0.5, 0, 0.6916], ["Ge", "1a", 0, 0, 0.4972], ["Si", "1b", 0.5, 0.5, 0.8607]], "relaxed_in": "r²SCAN", "starting_structure": "a calculated one from the Open Quantum Materials Database"}, "values": {"unscreened_plasma_energy_of_free_electrons_eV": 2.1, "polarisation_of_plasmon_and_onset": "none, as they are those of the mean ε", "lowest_plasmon_eV": 13.86, "interband_onset_eV": null, "reflectance_percent": {"450 nm": 50, "550 nm": 46, "633 nm": 45, "650 nm": 45}, "permittivity_at_633_nm": {"ε1": 5.0, "ε2": 14}, "dip_in_reflectance": {"wavelength_nm": 620, "reflectance_percent": 44}, "interband_ε2": {"0.5 eV": 32, "0.75 eV": 43, "1 eV": 31, "1.25 eV": 26, "1.5 eV": 24, "2 eV": 14, "3 eV": 14, "5 eV": 8.1}, "colour_CIELAB": {"L*": 74, "a*": 0, "b*": -4, "C*": 4}, "sunlight_absorbed_by_an_opaque_piece_percent": 48, "daylight_through_a_10_nm_film_percent": 27, "width_of_hyperbolic_range_eV": 0.0, "absorption_of_a_small_sphere_in_water_um2_per_um3": {"400 to 700 nm": 14, "700 to 1350 nm": 5.3}, "mean_interband_ε2_from_800_to_2500_nm": 32}, "ground_state": {"method": "r²SCAN", "program": "dft", "energy_above_hull_meV_per_atom": 81, "magnetic_order": "none"}, "notes_on_the_results": {"notes": ["The mean ε₁ first rises through zero at 0.28 eV, but with an ε₂ of 35 that is too damped to count as a plasmon. The lowest zero that is sharp, or has little loss, is the plasmon at 13.86 eV.", "Up to 8 eV, the mean ε₂ of the transitions between bands has local peaks of 44 at 0.7 eV, 20 at 2.5 eV and 11 at 4.3 eV. It is already over 1 at 0.3 eV, the lowest energy that is looked at, so no onset is given. A clear window, in which it stays under 1 just above the plasmon, is looked for only where the plasmon lies under 5 eV.", "At 633 nm, depending on the polarisation, it reflects 42% across c and 49% along c, a contrast of 6 points by the unrounded values.", "Between 0.5 and 5 eV, a small sphere of it in water absorbs with its most prominent peak at 3.92 eV, where its cross-section for each volume is 41 μm² per μm³ and ε is −0.68 + 7.8i for the polarisation that absorbs most. By 5 eV that cross-section has risen further, to 63. The sphere's plasmon needs ε₁ near −3.5 and a small ε₂.", "From 2.69 eV to 3.98 eV, ε₁ is negative for one polarisation and positive for another, and that is the widest of several such stretches. But to count as hyperbolic it has to be larger in size than ε₂ in both, and no such range is 0.05 eV wide. Within that stretch it comes nearest at 3.43 eV, where ε is −2.8 + 10i across c and 2.6 + 9.5i along c."]}, "run_times": {"this_property": ["r²SCAN single point with independent-particle optics (6 atoms, 486 k-points, 110 bands, k·p interpolation between the k-points): 72 s on 4 vCPUs (AMD EPYC)."]}}